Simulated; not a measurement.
{"fragment": "CH2OH", "formula": "CH3O", "face": "NiAl(100)", "about": "Part of a network of reactions for the thermal atomic layer deposition of NiAl on itself. The slab was cut from the crystal at rev-vdW-DF2's lattice (a = 2.881 Å), and is 8.6 Å thick, with its lowest 57% of atoms held and Al outermost. In rev-vdW-DF2 its surface energy is 26% above that of the lowest face that was tried, (110), at chemical potentials midway between those of the film's equilibria with its two neighbouring solids. In rev-vdW-DF2's tests of this slab with Cl, CO and an adatom, a finer k-mesh than the energies' moved an energy of adsorption by up to 0.02 eV (1.4%), a wider cell (where the site was the same) by 0.007 eV (0.4%), and more held layers by 0.03 eV (1.9%), where the percentages are of those energies' mean size.", "method": "Plane-wave PAW DFT. rev-vdW-DF2 made the structures and vibrations, from starts that learned potentials proposed, and r²SCAN+rVV10, optB88-vdW and RPBE are single points on those structures. optB88-vdW is close kin to rev-vdW-DF2, so their agreement shows little, and RPBE has no dispersion, so it binds large fragments too weakly. A star marks what is adsorbed. Each fragment is alone in its cell on a clean face, where a film that grows is crowded and rough. Energies are electronic, with no zero-point energy unless they say so. The slab is Al48Ni36, with its lowest 48 atoms held, in a cell of 1.00 nm² by 25 Å, with a dipole correction. Its k-mesh is 2×2 shifted for structures and 3×3 shifted for energies, which are extrapolated from a Gaussian smearing of 0.2 eV. Each energy had a search for lower electronic states. rev-vdW-DF2's also tested for a magnet, and the other methods have spin only where it found one. Free molecules and solids were relaxed in rev-vdW-DF2 too, in cells and meshes of their own, and each method has one cutoff for them and the slab. Atoms count as bonded within 1.22 times the sum of their covalent radii plus 0.1 Å, and hollows of different stacking aren't told apart. Wavenumbers are with the slab held still, so by the reduced mass the stretch of a bond to one of its atoms is too low, by up to about half where that atom is much the lighter.", "search": "The learned potential PET-MAD relaxed 40 starts, which were made by docking it at random sites. It then tried 16 changes to the lowest. Another learned potential relaxed 96 more starts. DFT relaxed 2 of the proposed structures.", "known_errors": ["Against 9 binding energies of H, O and small molecules on Ru, Rh and Ir, derived from measurements, the mean absolute error was 0.33 eV (29% of the mean size) in rev-vdW-DF2, 0.49 (43%) in r²SCAN+rVV10, 0.33 (29%) in optB88-vdW and 0.29 (25%) in RPBE. In rev-vdW-DF2, all of them were too strong. RPBE's error is mostly that of NH₃ and two alkanes, which it binds too weakly or not at all. In rev-vdW-DF2, 7 differences between them of over 0.2 eV (0.61 on average) were 25% off, and 100% had the right sign. So rev-vdW-DF2 missed our pass mark (0.2 eV and 25%, with differences under 50% off and 85% right in sign). Trends between faces are barely tested. No measured case had a halogen, a precursor or a large ligand, or was on Mo or a compound.", "A random 75 early fragments were searched again, about three times as hard and from another seed. In rev-vdW-DF2 that found a state over 0.1 eV lower (3% of a mean formation energy) in 6 of them, by at most 0.8 eV. The larger ones among them had had about 50 to 65 starts on PET-MAD, where later ones have 112."], "first_starts_that_became_something_else_on_PET-MAD": {"CHOH* + H*": 1}, "formation_energy_eV": {"reaction": "CH4(g) + H2O(g) → CH2OH* + 1.5 H2(g)", "rev-vdW-DF2": 0.03, "r²SCAN+rVV10": -0.02, "optB88-vdW": -0.06, "RPBE": 0.73, "range": "0.79 eV, 376% of their mean size (0.09 eV without RPBE)", "signs": "differ, but only by RPBE's"}, "in_rev-vdW-DF2": {"bonded": "C to 1 Al; O to 1 Al", "bonds_to_the_slab_Å": {"C1–Al(s)": [2.05], "O4–Al(s)": [1.93]}, "own_bonds_Å": {"C1–H2": 1.1, "C1–H3": 1.1, "C1–O4": 1.52, "O4–H5": 0.98}, "bader_charge_e": -0.89, "bader_charges_e": {"C1": -0.25, "H2": 0.01, "H3": 0.02, "O4": -1.23, "H5": 0.57}, "work_function_eV": {"clean": 4.22, "with_it": 3.68}, "largest_move_of_a_slab_atom_Å": 0.13, "structure_Å": "C1 0.00 0.00 2.01; H2 0.90 -0.36 2.53; H3 -0.55 0.69 2.67; O4 -0.90 -1.21 1.84; H5 -0.74 -1.88 2.53; Al(s) 0.39 0.67 0.12; Al(s) -1.20 -1.73 0.01"}, "run_times": ["a search for a fragment's poses with the learned potential PET-MAD (89 atoms): 220 s on 16 vCPUs (AMD EPYC).", "relaxations with a learned potential, and not DFT (89 atoms): 20 s on one shared H100.", "rev-vdW-DF2 relaxation of a slab, 3 runs (84 to 89 atoms): 53 to 369 s each on 16 vCPUs (Intel Xeon).", "rev-vdW-DF2 single point on a slab, with a search for lower electronic states, 3 runs (84 to 89 atoms): 25 to 516 s each on 16 vCPUs (AMD EPYC, Intel Xeon).", "r²SCAN+rVV10 single point on a slab, with a search for lower electronic states, 2 runs (84 to 89 atoms): 161 to 214 s each on 16 vCPUs (AMD EPYC, Intel Xeon).", "optB88-vdW single point on a slab, with a search for lower electronic states, 2 runs (84 to 89 atoms): 37 to 38 s each on 16 vCPUs (AMD EPYC).", "RPBE single point on a slab, with a search for lower electronic states, 2 runs (84 to 89 atoms): 58 to 73 s each on 16 vCPUs (Intel Xeon).", "rev-vdW-DF2 force constants of an adsorbate by finite differences in the DFT code (89 atoms): 586 s on 16 vCPUs (AMD EPYC)."]}